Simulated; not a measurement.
{"series": "Loss of allyl from MCp(allyl) as a radical, in the gas", "what_changes": "the central atom, M", "about": "These values are gathered from the members' own records, and the series may have further members that aren't given here. A pair of members is compared in the methods that have both. The methods disagree on it if two put it in opposite orders, each by more than any stated margin, and it's otherwise too close to tell if one is within that margin. Signs are counted likewise. A percentage is null where the mean size is within the margin. Agreement between methods doesn't show that they're right.", "quantities": [{"quantity": "the reaction's enthalpy at 298 K, in kJ/mol", "methods_and_checks": ["Single points, in Gaussian bases, on PBE0-D3(BJ) structures, with shared vibrational and spin–orbit terms. CCSD(T) is in a triple-zeta basis, with MP2's correction to quadruple zeta. A member may never have been made. The check that follows covers only the members that are marked as within it. On 30 measured transition metals' bond enthalpies (nearly all to F, Cl or methyl, and none of them to Zr or Hf), ωB97M-V is off by a mean of 18 kJ/mol (4.8%), and passes the marks that were set beforehand."], "members": [{"member": "NiCp(allyl)", "note": "ωB97M-V's reaction energy is 77 kJ/mol below CCSD(T)'s 373 (both electronic), so the main value is unsure. CCSD(T) is unsure for NiCp(allyl), whose T1 diagnostic is 0.048. The DFT code warned of allyl in CCSD(T) (reference not lowest), so that method's value is less sure. Its own record has more doubts. ", "ωB97M-V": 279.4, "PBE0-D3(BJ)": 286.1, "r²SCAN-D4": 343.9, "ωB97M(2)": 412.5, "CCSD(T)": 356.2}, {"member": "PdCp(allyl)", "note": "ωB97M-V's reaction energy is 49 kJ/mol below CCSD(T)'s 345 (both electronic), so the main value is unsure. The DFT code warned of allyl in CCSD(T) (reference not lowest), so that method's value is less sure. Its own record has more doubts.", "ωB97M-V": 279.3, "PBE0-D3(BJ)": 292.5, "r²SCAN-D4": 308.2, "ωB97M(2)": 327.0, "CCSD(T)": 327.9}], "agreement": {"margin": 4.0, "all methods": {"on_each_member's_sign": {"agree": 2, "disagree": 0}, "on_each_pair's_order": {"agree": 0, "disagree": 1}}, "PBE0-D3(BJ) against ωB97M-V": {"on_each_member's_sign": {"agree": 2, "disagree": 0}, "on_each_pair's_order": {"agree": 0, "disagree": 0, "too_close_to_tell": 1}, "mean_difference": 9.95, "mean_absolute_difference_as_percent_of_the_mean_size": 3.6, "mean_absolute_difference_in_changes_between_members_as_percent_of_their_mean_size": null}, "r²SCAN-D4 against ωB97M-V": {"on_each_member's_sign": {"agree": 2, "disagree": 0}, "on_each_pair's_order": {"agree": 0, "disagree": 0, "too_close_to_tell": 1}, "mean_difference": 46.7, "mean_absolute_difference_as_percent_of_the_mean_size": 16.7, "mean_absolute_difference_in_changes_between_members_as_percent_of_their_mean_size": null}, "ωB97M(2) against ωB97M-V": {"on_each_member's_sign": {"agree": 2, "disagree": 0}, "on_each_pair's_order": {"agree": 0, "disagree": 0, "too_close_to_tell": 1}, "mean_difference": 90.4, "mean_absolute_difference_as_percent_of_the_mean_size": 32.4, "mean_absolute_difference_in_changes_between_members_as_percent_of_their_mean_size": null}, "CCSD(T) against ωB97M-V": {"on_each_member's_sign": {"agree": 2, "disagree": 0}, "on_each_pair's_order": {"agree": 0, "disagree": 0, "too_close_to_tell": 1}, "mean_difference": 62.7, "mean_absolute_difference_as_percent_of_the_mean_size": 22.4, "mean_absolute_difference_in_changes_between_members_as_percent_of_their_mean_size": null}}}]}